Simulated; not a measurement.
{"formula": "Na2LiMnH6", "space_group": "Fm-3m", "property": "orbital make-up of the electronic states", "method": {"name": "r²SCAN, with Löwdin's projections of the states", "program": "our DFT code", "known_error": "In our tests on 61 crystals, our DFT code and VASP agreed within 0.05 eV on a centre and 1 point on a share nine times in ten, but another choice of orbitals often changes a share by 10 to 60% of itself, and typically moves a centre by 0.1 eV, or by 0.3 for an early metal's d and 0.7 for a metal's p."}, "notes": ["Our DFT code projects the states on free atoms' orbitals, made orthogonal by Löwdin's method, and our own script averages over energy, so counts and shares are approximate.", "A shell's centre is the mean energy of the middle 80% of its filled states, over all its element's atoms, and its marks are the means around their 10% and 90% points. Its count includes its share of the bonds, so a formally empty shell has one too.", "Energies are from the valence-band top, and states are counted down to −12 eV. A shell may have gaps between its marks, so its centre is a mean and needn't be a level. Weight in a distant band can pull a mark far out, and the centre too.", "The shares of the highest filled and the lowest empty state are means over any states that are degenerate with them. Those within 0.3 eV can differ, since a flatter band nearby can outweigh that state.", "The rest of the states lies in shells that aren't named, such as most elements' outer s, or in no orbital, as between the atoms. Most metals' empty p shells aren't projected on, so their neighbours' counts and shares take in part of that weight.", "The remaining notes are on the crystal's structure and ground state.", "r²SCAN can choose the wrong magnetic order, or give one to a crystal that really has none."], "caution": "The crystal's structure or ground state is in some doubt; see the notes after the results.", "values": {"filled_shells": {"Mn 3d": {"electrons_per_atom": 5.8, "centre_eV": -2.7, "lower_mark_eV": -4.7, "upper_mark_eV": -0.3}, "H 1s": {"electrons_per_atom": 1.4, "centre_eV": -4.26, "lower_mark_eV": -6.6, "upper_mark_eV": -3.0}}, "shares_within_0.3_eV_of_the_valence_band_top_percent": {"Mn 3d": 95, "H 1s": 1, "the rest": 4}, "shares_within_0.3_eV_of_the_conduction_band_bottom_percent": {"Mn 3d": 88, "H 1s": 2, "the rest": 10}, "shares_of_the_highest_filled_state_percent": {"Mn 3d": 98, "the rest": 2}, "shares_of_the_lowest_empty_state_percent": {"Mn 3d": 83, "the rest": 17}}, "structure": {"cell": {"a": 7.186}, "sites": [["Na", "8c", 0.25, 0.25, 0.25], ["Li", "4a", 0, 0, 0], ["Mn", "4b", 0.5, 0.5, 0.5], ["H", "24e", 0.2704, 0, 0]], "relaxed_in": "r²SCAN", "starting_structure": "a calculated one from the Alexandria database"}, "ground_state": {"method": "r²SCAN", "program": "our DFT code", "energy_above_hull_meV_per_atom": 5, "magnetic_order": "antiferromagnetic"}, "notes_on_the_results": {"notes": ["The remaining notes are on the crystal's structure and ground state.", "In its magnetic order, a distortion strains the crystal by up to 1.2% and shifts atoms by up to 0.02 Å, which is averaged out in the structure that is given.", "Without a U, the gap in r²SCAN of a compound with moments on an open d shell can be several times too narrow."]}, "run_times": {"this_property": ["Our DFT code, r²SCAN single point with density of states (20 atoms, 144 k-points, 968-point k-mesh for the density of states, spin-polarised): 27 s on 16 vCPUs (Intel Xeon)."]}}